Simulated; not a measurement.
{"formula": "CoIrAl2", "space_group": "P4/mmm", "property": "optical response and colour of a metal", "method": {"name": "r²SCAN", "program": "dft", "known_error": "In our tests on 21 metals, its reflectance near 633 nm missed the measured one by 4 percentage points in the median, but by 19 to 28 in copper, TiN and AuAl₂, and in an earlier test by 38 in VN."}, "notes": ["The spectrum is that of independent particles, without local fields or spin–orbit coupling. The free electrons' damping isn't calculated, but taken as 0.1 eV. The transitions between bands are smeared by 0.1 eV, and their lifetimes, which would smooth peaks and dips, are left out.", "A reflectance is a flat surface's at normal incidence, and the colour is that of its mirror reflection in daylight. They and ε are means over polarisations. The film is free-standing and has that mean ε, and the sunlight is AM1.5G. The sphere is far smaller than the wavelength, and a value for a range is a mean over photon energy.", "These are the figures of the magnetic order that is given, and can change much with that order. The plasma energy and colour can be far off if the moments are false.", "The lowest plasmon is taken as the first energy at which ε₁ rises through zero with an ε₂ under 2, or under 5 if that zero is sharp. The strongest peak of energy loss can lie far higher. Over 8 eV ε₁ often grazes zero, so the plasmon can be many eV wide, and another zero could have counted. Its energy hasn't been tested against measurement.", "The remaining notes are on the crystal's structure and ground state.", "r²SCAN puts the magnetic metals Cr, Fe and Co too low in energy beside many of their compounds, so one that has been made can seem unstable, most of all where that element is among its competing phases.", "r²SCAN can give a metal moments that are too large, or that the real one lacks, and can choose the wrong order."], "caution": "The crystal's structure or ground state is in some doubt; see the notes after the results.", "values": {"unscreened_plasma_energy_of_free_electrons_eV": 4.3, "least_unscreened_plasma_energy_over_polarisations_eV": 3.66, "polarisation_of_plasmon_and_onset": "across c", "lowest_plasmon_eV": 22.41, "interband_onset_eV": null, "reflectance_percent": {"450 nm": 40, "550 nm": 44, "633 nm": 48, "650 nm": 48}, "permittivity_at_633_nm": {"ε1": 2.1, "ε2": 16}, "interband_ε2": {"0.5 eV": 50, "0.75 eV": 31, "1 eV": 19, "1.25 eV": 16, "1.5 eV": 16, "2 eV": 15, "3 eV": 12, "5 eV": 7.2}, "colour_CIELAB": {"L*": 72, "a*": 3, "b*": 5, "C*": 5}, "sunlight_absorbed_by_an_opaque_piece_percent": 48, "daylight_through_a_10_nm_film_percent": 33, "width_of_hyperbolic_range_eV": 0.0, "absorption_of_a_small_sphere_in_water_um2_per_um3": {"400 to 700 nm": 17, "700 to 1350 nm": 7.4}, "mean_interband_ε2_from_800_to_2500_nm": 25}, "structure": {"cell": {"a": 2.932, "c": 5.785}, "sites": [["Co", "1a", 0, 0, 0], ["Ir", "1b", 0, 0, 0.5], ["Al", "2h", 0.5, 0.5, 0.2345]], "relaxed_in": "r²SCAN", "starting_structure": "a calculated one from the Open Quantum Materials Database"}, "ground_state": {"method": "r²SCAN", "program": "dft", "energy_above_hull_meV_per_atom": 20, "magnetic_order": "antiferromagnetic", "kind_of_order_is_decided_in_this_method": false}, "notes_on_the_results": {"notes": ["The free electrons' plasma energy is 4.30 eV (4.6 across c and 3.7 along c). The plasmon is given for light polarised across c, where the crystal conducts best. That polarisation's ε₁ first rises through zero at 1.77 eV, but with an ε₂ of 15 that is too damped to count as a plasmon. The lowest zero that is sharp, or has little loss, is the plasmon at 22.41 eV.", "Up to 8 eV, the mean ε₂ of the transitions between bands has a local peak of 11 at 7.1 eV. For light polarised across c, the ε₂ of the transitions between bands is already over 1 at 0.3 eV, the lowest energy that is looked at, so no onset is given. A clear window, in which it stays under 1 just above the plasmon, is looked for only where the plasmon lies under 5 eV.", "At 633 nm, depending on the polarisation, it reflects 46% across c and 50% along c, a contrast of 3 points by the unrounded values.", "The absorption of a small sphere of it in water has no strong, clear peak between 0.5 and 5 eV, but rises to 44 μm² per μm³ by 5 eV. The sphere's plasmon needs ε₁ near −3.5 and a small ε₂.", "From 0.96 eV to 1.76 eV, ε₁ is negative for one polarisation and positive for another, and that is the widest of several such stretches. But to count as hyperbolic it has to be larger in size than ε₂ in both, and no such range is 0.05 eV wide. Within that stretch it comes nearest at 1.20 eV, where ε is −9.9 + 17i across c and 6.8 + 19i along c.", "The remaining notes are on the crystal's structure and ground state.", "The crystal lies 20 meV per atom above another structure of this formula, one from the Materials Project in space group Fm-3m.", "The magnetic order is undecided, since the lowest states are too close to rank with confidence."]}, "run_times": {"this_property": ["r²SCAN single point with independent-particle optics (8 atoms, 2,048 k-points, 1,024-point k-mesh for the optics, 94 bands, k·p interpolation between the k-points, spin-polarised): 64 s on 16 vCPUs (AMD EPYC)."]}}